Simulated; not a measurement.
{"formula": "TlInS2", "space_group": "P6_3/mmc", "property": "lattice thermal conductivity", "of": {"temperature_K": 600}, "method": {"name": "the phonons' Boltzmann equation with three-phonon, four-phonon and isotope scattering, and wave-like tunnelling between branches, on forces from r²SCAN", "program": "The DFT code, phono3py 4.13 and FourPhonon 1.3, with our own scripts for the force constants", "known_error": "In our tests near 300 K, some in PBEsol, crystals that were too anharmonic for this method or had imaginary modes came out at 0.3 to 4 times the measured value."}, "notes": ["Wavevectors q are in the reciprocal axes of the conventional cell.", "The vibrations are calculated without spin–orbit coupling, which can shift them with such heavy atoms.", "The remaining notes are on the crystal's structure and ground state.", "The measured crystal that matches it was made under high pressure, and may be only metastable at normal pressure.", "With spin–orbit coupling a gap in r²SCAN is usually too narrow, so it needn't be nearer the real one than the gap without."], "caution": "Some of these results are doubtful; see the notes after them.", "values": {"conductivity_W_per_m_K": null}, "structure": {"cell": {"a": 3.862, "c": 14.964}, "sites": [["Tl", "2c", "1/3", "2/3", 0.25], ["In", "2a", 0, 0, 0], ["S", "4f", "1/3", "2/3", 0.5961]], "relaxed_in": "r²SCAN", "starting_structure": "a measured one from the Crystallography Open Database"}, "ground_state": {"method": "r²SCAN", "program": "dft", "energy_above_hull_meV_per_atom": 0, "magnetic_order": "none"}, "notes_on_the_results": {"notes": ["The conductivity isn't settled, since at 600 K the calculated widths of its phonons are on average 15.5% of their frequencies, counting none as over 100%, and we trust this perturbation theory only up to 8%. Without four-phonon scattering, whose calculated rates are unsure once they are so high, the mean width would be 9.1%. The fitted force constants give no imaginary phonon.", "The solution itself came to 0.68 W/(m K), as a mean over directions. That and the figures below may be far off, and count as no values. In our tests, crystals that were too anharmonic mostly came out at 0.4 to 0.9 times their measured conductivities, but CuI at 4 times. The force constants were fitted to the forces in 78 randomly displaced supercells, with Born charges found by perturbation theory with r²SCAN.", "By direction, the solution came to 0.76 W/(m K) in the plane of a and b, and 0.52 along c.", "The heat capacity is 1.69 MJ/(m³ K). In displacements as large as classical thermal motion's, the cubic forces are 30% of the harmonic ones. The strongest bonds set that figure, which says little of a loosely held atom. Over all the modes, most of which carry little heat, the phonons' widths are on average 15.5% of their frequencies, and would be 9.1% without four-phonon scattering. Four-phonon collisions make 26% of the scattering of those that carry the heat.", "Half of the heat is carried by phonons below 61 cm⁻¹, and nine tenths below 185, in a spectrum that reaches 287. Half is carried by free paths of over 1.8 nm, in modes that hold 3.5% of the heat capacity. Half is carried by phonons that are faster than 1.8 km/s, and half by those that live longer than 0.98 ps. These medians follow whichever modes still carry the heat, so more scattering can raise them.", "By frequency, in steps of 25 cm⁻¹ from zero, the shares of the heat are 29, 18, 6, 17, 10, 4, 4, 5 and 4%, with 3% above 225. By branch, counted from the lowest at each wavevector, the first 6 carry 5, 16, 16, 2, 6 and 2%, and the other 18 together 52%.", "These are the 8 modes with the largest shares of the heat on this mesh of 1,445 wavevectors, each with its number of equivalent wavevectors, its frequency, speed and lifetime, and their joint share: branch 3 at q = (1/17, 0, 0), ×6, 21 cm⁻¹, 3.2 km/s, 20 ps, 7.3%; branch 2 at q = (1/17, 0, 0), ×6, 11 cm⁻¹, 1.8 km/s, 43 ps, 5.1%; branch 2 at q = (1/17, 0, 1/5), ×12, 15 cm⁻¹, 1.8 km/s, 22 ps, 4.3%; branch 3 at q = (1/17, 0, 1/5), ×12, 25 cm⁻¹, 3.0 km/s, 5.6 ps, 3.0%; branch 3 at q = (0, 0, 1/5), ×2, 16 cm⁻¹, 3.6 km/s, 25 ps, 3.0%; branch 1 at q = (1/17, 0, 1/5), ×12, 14 cm⁻¹, 1.8 km/s, 9.0 ps, 1.6%; branch 2 at q = (1/17, 0, 2/5), ×12, 21 cm⁻¹, 1.7 km/s, 9.5 ps, 1.3%; branch 2 at q = (1/17, 1/17, 0), ×6, 19 cm⁻¹, 1.6 km/s, 12 ps, 0.8%. The modes nearest Γ also stand for the longer waves that the mesh misses, so their shares, and those of the lowest frequencies, depend on the mesh. The four-phonon rates are sampled at random, so the lifetime and share of a mode that is scattered mostly that way can be far off.", "It would be 31% higher without four-phonon scattering, the same with one isotope of each element, and the same by relaxation times. Tunnelling between modes gives 29% of it, or 0.19 W/(m K), which is left out of the shares of the heat above. Our own correction for the longest sound waves, which phono3py's mesh samples poorly, gives 7% of the conductivity. In grains of 100 nm, whose walls scatter every phonon, it is 0.62 W/(m K), or 91% as much. That includes 0.19 W/(m K) of tunnelling, which was calculated again with the walls' scattering added to the modes' widths. Of the heat in those grains, tunnelling aside, half is carried below 78 cm⁻¹ and nine tenths below 190, and the lowest three branches carry 30%. With tunnelling, the conductivity within such a grain is 0.69 W/(m K) along a, 0.69 along b and 0.47 along c. Tunnelling isn't calculated again for the mean values without four-phonon scattering and with one isotope of each element, but is held at 0.19 W/(m K).", "By the fitted force constants, the lowest optical mode at Γ is 32 cm⁻¹, moving the atoms mostly perpendicular to c, with 100% of its kinetic energy on Tl; and the lowest mode of the waves that double the cell, at A, is 20 cm⁻¹, moving the atoms mostly perpendicular to c, with 60% of its kinetic energy on Tl, 26% on In and 14% on S. Under 40 cm⁻¹ the fit can be off by tens of cm⁻¹, and can hide a weak instability. A mode can be low because its atoms are heavy, so these shares needn't show which atom is held most loosely.", "At 600 K its phonons are strongly damped. Heat then also shifts their frequencies, which is left out, and can change the value by a third or more.", "A separate calculation of its harmonic spectrum, by frozen waves, found no imaginary mode at its own wavevectors.", "The remaining notes are on the crystal's structure and ground state.", "Without spin–orbit coupling, a narrow gap in r²SCAN of a compound of Sb, Te, Hg or Tl can be too wide as well as too narrow."]}, "run_times": {"this_property": ["Drawing of randomly displaced supercells: 1 s on 4 vCPUs (AMD EPYC).", "r²SCAN single point, 58 runs: from 5 s (40 atoms, 10 k-points) to 17 s (40 atoms, 24 k-points) on 16 vCPUs (AMD EPYC), summing to 9.9 min.", "r²SCAN single point, 24 runs: from 15 s (40 atoms, 5 k-points) to 20 s (24 atoms, 18 k-points) on 4 vCPUs (AMD EPYC), summing to 7.0 min.", "r²SCAN DFPT permittivity and Born charges with their ground state (8 atoms, 98 k-points, 432-point k-mesh for the density and further k-points of its own for the field's response): 45 s on 4 vCPUs (AMD EPYC 9R45).", "phono3py and FourPhonon, phonon Boltzmann transport with three-phonon scattering and randomly sampled four-phonon processes, after a fit of force constants to given forces (8 atoms, 1,445 three-phonon q-points): 4.4 min on 16 vCPUs (AMD EPYC).", "Together these used 4.3 vCPU-hours."]}}